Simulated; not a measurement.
{"formula": "Mg4Ag3Au2", "space_group": "C2/m", "property": "Mössbauer parameters", "of": {"nucleus": "197Au"}, "method": {"name": "r²SCAN", "program": "dft", "known_error": "Those of linear gold(I) were 11 to 38% too small, and those of square-planar gold(III) up to 1.9 mm/s off, most of all where the measured one is near zero."}, "notes": ["Spin–orbit coupling is left out, which can move the gradients at and beside Au. In our tests it moved some heavy elements' by next to nothing, and Bi's in Bi₂Se₃ by over half.", "The line was fitted to shifts from −1.47 to +2.45 mm/s, so one outside that range may be further off."], "values": {"sites": {"Au": {"isomer_shift_mm_per_s": null, "quadrupole_splitting_mm_per_s": -0.33, "Vzz_1e21_V_per_m2": -3.08, "asymmetry": 0.32, "Vzz_axis": "along its bonds to Ag and Mg"}}}, "structure": {"cell": {"a": 8.045, "b": 4.577, "c": 8.67, "beta": 91.29}, "sites": [["Mg", "4i", 0.0022, 0, 0.3253], ["Mg", "4i", 0.3341, 0, 0.1129], ["Ag", "2a", 0, 0, 0], ["Ag", "4i", 0.334, 0, 0.4517], ["Au", "4i", 0.3316, 0, 0.7883]], "relaxed_in": "r²SCAN", "starting_structure": "a calculated one from the Alexandria database"}, "ground_state": {"method": "r²SCAN", "program": "dft", "energy_above_hull_meV_per_atom": 29, "magnetic_order": "none"}, "notes_on_the_results": {"notes": ["The parameters are for atoms at rest. Velocities are for the γ ray of 77.3 keV. The splitting has the sign of eQVzz, for the ground level's tabulated quadrupole moment Q of +547 mb (Stone, IAEA, INDC(NDS)-0833, 2021).", "At Au the isomer shift comes out as +4.29 mm/s.", "At Au, a coarser mesh of k-points changes the quadrupole splitting by 0.02 mm/s.", "By Löwdin's projections in the DFT code, Au's d orbitals hold 9.82 electrons, and dxy + dx²−y² − (dxz + dyz)/2 − dz² is 0.00, with z along the axis of Vzz. These counts move charge from anions to cations, so they compare only between sites with like neighbours, and to about 0.03 electron. A positive imbalance makes Vzz more positive, but uneven p orbitals, which aren't counted, often outweigh it.", "The isomer shift is against a source in Pt, from the density at the nucleus by a straight line that is fitted to the measured shifts of 12 sites. It misses those by nearly a fifth of their range, so the shift isn't given as a value."]}, "run_times": {"this_property": ["r²SCAN single point with electric field gradients (9 atoms, 2,592 k-points): 69 s on 16 vCPUs (Intel Xeon).", "r²SCAN single point with electric field gradients on a coarser k-mesh as a check (9 atoms, 1,200 k-points): 52 s on 4 vCPUs (Intel Xeon).", "r²SCAN single point (9 atoms, 605 k-points): 16 s on 16 vCPUs (AMD EPYC).", "Together these used 26 vCPU-minutes."]}}